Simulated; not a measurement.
{"formula": "BaSO4", "space_group": "Pnma", "property": "the elastic constants, and the bulk, shear and Young's moduli", "method": {"name": "small strains, starting from the crystal as relaxed in r²SCAN", "program": "our DFT code", "run_in": "r²SCAN", "as_run": ["Our DFT code strained the relaxed crystal, in r²SCAN."], "in_general": "The cell is strained slightly along each independent direction, its atoms are relaxed, and the elastic constants are read from the stresses, in the ground state's own method and magnetic order. The moduli are Hill's means for a dense polycrystal at 0 K. They say how a perfect crystal gives at first, and nothing of when it yields or breaks. Our DFT code, VASP or ABINIT gives the forces and stresses, and our own scripts fit the constants to them. Outside our DFT code they also relax the atoms, and they correct VASP's stress for its cutoff."}, "notes": ["Our DFT code strained the relaxed crystal, in r²SCAN."], "caution": "Some of these results are doubtful; see the notes after them.", "structure": {"cell": {"a": 8.906, "b": 5.453, "c": 7.176}, "sites": [["Ba", "4c", 0.1846, 0.25, 0.1577], ["S", "4c", 0.0635, 0.25, 0.6906], ["O", "4c", 0.1852, 0.25, 0.5503], ["O", "4c", 0.4136, 0.25, 0.8942], ["O", "8d", 0.0807, 0.029, 0.8115]], "relaxed_in": "r²SCAN", "starting_structure": "a measured one from the Crystallography Open Database"}, "values": {"bulk_modulus_in_GPa": 59, "shear_modulus_in_GPa": 20, "Young's_modulus_in_GPa": 54}, "notes_on_the_results": {"notes": ["Elastic constants in GPa (atoms relaxed under strains of about 1%, x along a and y in the plane of a and b): C₁₁ = 97.1, C₁₂ = 51.8, C₁₃ = 35.1, C₂₂ = 83.2, C₂₃ = 32.5, C₃₃ = 110, C₄₄ = 6.9, C₅₅ = 29.2, C₆₆ = 24.9.", "A polycrystal, by Hill's mean: bulk modulus 58.6 GPa, shear modulus 20.2 GPa, Young's modulus 54.3 GPa, Poisson's ratio 0.35. The crystal is so anisotropic that the mean is only a rough guide, since Reuss's and Voigt's bounds put the shear modulus between 16.7 and 23.6 GPa."]}, "run_times": {"this_calculation": ["Our DFT code, r²SCAN relaxation in a fixed cell for the elastic constants, 7 runs (24 atoms, 48 k-points): from 19 s (4 steps) to 70 s (7 steps) on 16 vCPUs (AMD EPYC), summing to 4.4 min."]}}